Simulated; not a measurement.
{"formula": "Zr2Ga3", "space_group": "Fdd2", "property": "surface energy and work function", "of": {"face": "(1 0 0)", "termination": "ZrGa, with Ga at 0.67 Å beneath it as cut"}, "method": {"name": "r²SCAN on a slab", "program": "dft", "known_error": "In our r²SCAN tests, work functions were 0.2 eV too low on average and up to 0.7 (37 faces of 16 crystals), and five elements' mean surface energies within 21% of measurement; compounds' are untested."}, "notes": ["The surface stress is rough: in our test on one face of a metal, it went from 0.8 to 1.9 N/m with the mesh and the thickness.", "The slab is bare and stoichiometric. A learned potential (PET-OMat) chose its cut and starting positions, from which r²SCAN relaxed it. A reconstruction may have been missed, and no other thickness was tried."], "values": {"surface_energy_J_per_m2": 1.64, "work_function_eV": 3.87, "tensile_surface_stress_averaged_over_directions_N_per_m": 1.6, "outer_atoms_move_out_from_slab_middle_A": {"Ga": 0.01, "Zr": -0.15}}, "structure": {"cell": {"a": 9.459, "b": 13.804, "c": 5.497}, "sites": [["Zr", "16b", 0.0714, 0.198, 0], ["Ga", "8a", 0, 0, 0.1412], ["Ga", "16b", 0.0703, 0.1169, 0.5093]], "relaxed_in": "r²SCAN", "starting_structure": "a calculated one from the Materials Project", "slab": {"atoms": 30, "thickness_A": 14.2, "surface_cell": {"a": 5.5, "b": 7.43, "gamma": 111.7}}}, "ground_state": {"method": "r²SCAN", "program": "dft", "energy_above_hull_meV_per_atom": 0, "magnetic_order": "none"}, "notes_on_the_results": {"notes": ["The cut breaks 26.4 Zr–Ga (2.83 to 3.18 Å), 10.5 Ga–Ga (2.59 to 2.74 Å) and 10.5 Zr–Zr (3.40 to 3.67 Å) bonds per nm², for the two new faces together."]}, "run_times": {"this_property": ["The learned potential PET-OMat, first guess at the structure, which DFT may not use (10 atoms): 8 s on 4 vCPUs (Intel Xeon).", "The learned potential PET-OMat, screening and relaxations of candidate slabs, 3 runs (at most 112 atoms): from 43 s (1 face) to 5.0 min (12 faces) on 16 vCPUs (AMD EPYC), summing to 6.7 min.", "r²SCAN relaxation in a fixed cell, 5 runs (cell with vacuum): from 39 s (20 atoms, 49 k-points, 5 steps) to 79 s (30 atoms, 35 k-points, 5 steps) on 16 vCPUs (AMD EPYC), summing to 5.0 min.", "r²SCAN single point, 9 runs: from 19 s (10 atoms, 10×10×10 k-mesh) to 98 s (30 atoms, 80 k-points, cell with vacuum) on 16 vCPUs (AMD EPYC), summing to 7.8 min.", "Together these used 5.2 vCPU-hours.", "These runs were for 5 cuts of its faces together."]}}